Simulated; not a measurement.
{"material": "Cr on InP(001)", "family": "semiconductors under one contact", "design": {"semiconductor": "InP", "face": "(001)", "contact": "Cr"}, "name": "Cr on InP(001)", "semiconductor": "InP", "semiconductor_face": "(001)", "contact": "Cr", "contact_structure": "bcc", "contact_space_group": "Im-3m", "spin": "none, so any magnetic order is left out", "terminating_element": null, "segregated_element": null, "method": "Periodic cells of alternating semiconductor and contact, each with two interfaces and its own orientation of the contact, which takes the strain. The learned potential PET-MAD chose each cell's endings and arrangement. Our DFT code then relaxed all but the semiconductor's middle in r²SCAN (PAW, 480 eV). A barrier joins r²SCAN's Fermi level to the bulk's HSE06 band edges through the electrostatic potential in that middle, with spin–orbit coupling in the valence edge. It and the interface energy are means of the cell's two interfaces. The interface energy is against the bulk semiconductor and the strained contact, whose strain energy is the learned potential's, at the chemical potentials given, which are in the middle of any range that is left free, and against the pure element for any added atoms. That with no reservoir has each cell at the potentials that favour it least, of those that the two crystals allow. A relaxation has settled once its forces are under 0.12 eV/Å and the next step promises under 0.03 eV, or once they are under 0.35 eV/Å and two steps have gained under 0.03 eV.", "check_against_measurements": {"summary": "The calculated electron barriers were compared with 84 published values, for cleanly laid metals and a few silicides on 16 semiconductors, and their difference between two semiconductors under one contact was 0.42 eV off (root mean square), or 0.38 eV without two partly finished cases. Diamond, SiC, GaN and ZnO were then set aside, as their barriers had been 0.6 to 1.2 eV off in separate checks of changing the contact, and on the other eleven it was 0.30 eV off, against 0.58 eV for predicting none, with barriers that were 0.16 eV too low on average, and nearly 0.4 eV on ZnS, ZnTe and CdTe. The difference between two contacts on one III–V crystal was worse than predicting none, and so was that between two nitrides or other such compounds on Si or Ge. On Ge, counting a later comparison, six of the seven contacts that were calculated under 0.35 eV measure 0.49 to 0.60. The ordered alloys, InAs, GaSb, AlSb, AlP, BP, BAs, BeTe, CdSe, the polar faces of CdS, compound contacts on any of these but Si and Ge, hole barriers, interface energies and the effect of changing the face are unchecked.", "properties": {"electron barrier": {"bar": "missed, with an error in a change of 0.42 eV, against a bar of 0.40 and 1.50 for predicting no change, once two partly finished cases are counted", "least_change_taken_as_resolved": "0.45 eV"}}, "failed": {"a barrier's change between two contacts on one III–V crystal": "an error in a change of 0.22 eV, against a bar of 0.40 and 0.17 for predicting no change", "a barrier's change between two nitrides or other such compounds on Si or Ge": "an error in a change of 0.36 eV, against a bar of 0.40 and 0.26 for predicting no change"}}, "notes": ["every interface is clean and at 0 K; the search lets the outer 3 to 4 Å of each crystal mix, which for a reactive metal can take up most or all of the contact, as that may be only 11 Å thick", "the search is short and can miss the lowest arrangement, and the barriers have no image lowering or band bending", "the k-mesh is shifted to leave out the zone's centre, so states at a band's very edge aren't sampled; a negative barrier means that the Fermi level lies in the band, and its size is rough", "VASP supplied the band edges' small steps from the k-mesh to the true extrema, and the spin–orbit shift"], "caution": "Some of these results are doubtful; see the notes after them.", "electron_barrier_eV": 0.38, "hole_barrier_eV": 0.96, "hse06_band_gap_eV": 1.34, "interface_energy_J_per_m2": 0.91, "interface_energy_with_no_reservoir_J_per_m2": 1.21, "values_are": "means over the cells", "cells_without_a_result": 0, "barrier_standard_error_eV": 0.12, "barrier_standard_error_is": "from these cells' scatter", "chemical_potentials_against_the_elements_eV": {"In": -0.38, "P": -0.38, "Cr": 0.0}, "cells": [{"contact_face": "(310)", "contact_strains_percent": [4.3, -1.0], "area_angstrom2": 52.3, "formula": "Cr55In24P30", "electron_barrier_eV": 0.42, "hole_barrier_eV": 0.91, "interface_energy_J_per_m2": 0.76, "rough_electron_barriers_at_the_semiconductors_upper_and_lower_faces_from_the_field_in_its_middle_eV": [0.36, 0.49], "k_mesh": [6, 4, 1], "largest_force_eV_per_angstrom": 0.038, "relaxation_settled": true, "thickest_mixed_layer_angstrom": 0.6, "contact_atoms": 55, "contact_atoms_over_3.6_angstrom_from_the_semiconductors": 31, "structure_from_the_learned_potential": {"lattice_angstrom": [[4.174, 4.174, 0.0], [-8.349, 4.174, 0.0], [-2.119, 2.336, 37.775]], "species": ["Cr", "Cr", "Cr", "Cr", "Cr", "Cr", "Cr", "Cr", "Cr", "Cr", "Cr", "Cr", "P", "Cr", "Cr", "Cr", "P", "P", "P", "P", "In", "In", "In", "P", "P", "P", "In", "In", "In", "P", "P", "P", "In", "In", "In", "P", "P", "P", "In", "In", "In", "P", "P", "P", "In", "In", "In", "P", "P", "P", "In", "In", "In", "P", "P", "P", "In", "In", "In", "P", "P", "P", "In", "In", "In", "P", "P", "P", "P", "Cr", "Cr", "Cr", "Cr", "Cr", "Cr", "Cr", "Cr", "Cr", "Cr", "Cr", "Cr", "Cr", "Cr", "Cr", "Cr", "Cr", "Cr", "Cr", "Cr", "Cr", "Cr", "Cr", "Cr", "Cr", "Cr", "Cr", "Cr", "Cr", "Cr", "Cr", "Cr", "Cr", "Cr", "Cr", "Cr", "Cr", "Cr", "Cr", "Cr"], "cartesian_positions_angstrom": [[0.146, 3.484, -15.781], [-1.967, 1.428, -15.771], [-6.126, 3.479, -15.747], [-4.064, 5.569, -15.676], [-4.27, 7.879, -14.887], [-2.152, 3.676, -14.849], [-0.065, 5.772, -14.824], [-6.303, 5.786, -14.712], [-2.337, 5.942, -14.031], [1.819, 3.96, -14.015], [-0.267, 1.842, -14.019], [-4.547, 3.829, -13.847], [-6.762, 3.918, -13.325], [-0.467, 4.068, -13.122], [-2.531, 1.999, -13.009], [-4.345, 6.542, -12.808], [-2.759, 4.277, -12.542], [1.279, 2.445, -12.445], [3.267, 4.568, -12.37], [-0.524, 6.212, -12.298], [-2.524, 6.312, -10.452], [-2.243, 2.044, -10.349], [-5.677, 6.247, -10.266], [-6.249, 4.164, -8.891], [-2.105, 4.19, -8.904], [2.094, 4.151, -8.831], [-4.166, 4.14, -7.382], [4.193, 4.217, -7.371], [-0.028, 4.161, -7.397], [-4.171, 6.261, -5.928], [-0.0, 2.102, -5.891], [-4.175, 2.066, -5.905], [-2.087, 2.087, -4.428], [-2.087, 6.262, -4.428], [-6.262, 6.262, -4.428], [-2.087, 4.174, -2.952], [-6.262, 4.174, -2.952], [2.087, 4.174, -2.952], [4.174, 4.174, -1.476], [0.0, 4.174, -1.476], [-4.174, 4.174, -1.476], [0.0, 2.087, 0.0], [-4.174, 2.087, 0.0], [-4.174, 6.262, 0.0], [-2.087, 6.262, 1.476], [2.087, 2.087, 1.476], [-2.087, 2.087, 1.476], [-6.262, 4.174, 2.952], [2.087, 4.174, 2.952], [-2.087, 4.174, 2.952], [0.0, 4.174, 4.428], [-4.174, 4.174, 4.428], [0.0, 0.0, 4.428], [-4.191, 2.088, 5.906], [-4.149, 6.26, 5.897], [-0.009, 2.087, 5.93], [2.125, 2.1, 7.356], [-2.128, 2.099, 7.392], [-2.089, 6.236, 7.404], [-6.264, 4.188, 8.835], [-2.073, 4.164, 8.912], [2.061, 4.169, 8.892], [-0.01, 0.593, 10.228], [-4.216, 4.108, 10.396], [0.034, 3.645, 10.455], [0.244, 5.67, 12.44], [-5.929, 5.642, 12.508], [-3.85, 7.67, 12.519], [-1.873, 3.609, 12.56], [0.065, 1.764, 12.934], [-4.153, 3.807, 13.051], [2.176, 3.765, 13.078], [-2.025, 5.877, 13.132], [-2.216, 1.858, 13.965], [-0.097, 3.937, 14.008], [-6.376, 3.981, 14.02], [-4.277, 6.025, 14.06], [3.816, 4.2, 14.821], [1.749, 2.11, 14.842], [-0.361, 6.267, 14.846], [-2.427, 4.188, 14.883], [-0.535, 2.291, 15.741], [1.538, 4.39, 15.761], [-4.717, 4.385, 15.789], [-2.637, 6.478, 15.796], [-7.016, 4.594, 16.662], [-2.834, 2.497, 16.643], [-4.931, 6.687, 16.674], [-0.749, 4.588, 16.656], [-0.957, 0.622, 17.535], [-5.132, 2.706, 17.548], [1.128, 2.709, 17.551], [-3.046, 4.795, 17.558], [0.924, 5.002, 18.456], [-3.256, 7.093, 18.457], [-1.161, 2.911, 18.446], [-5.348, 5.008, 18.467], [-1.361, 5.198, 19.344], [2.799, 3.124, 19.372], [-3.454, 3.12, 19.338], [0.715, 1.032, 19.359], [-3.668, 5.416, 20.256], [0.508, 3.328, 20.291], [-5.754, 3.322, 20.259], [-1.575, 1.238, 20.246], [-5.974, 5.638, 21.182], [-1.769, 3.536, 21.132], [-3.872, 7.702, 21.13], [0.315, 5.612, 21.152]]}, "structure_relaxed_in_r2scan": {"lattice_angstrom": [[4.174, 4.174, 0.0], [-8.349, 4.174, 0.0], [-2.185, 2.405, 37.691]], "species": ["Cr", "Cr", "Cr", "Cr", "Cr", "Cr", "Cr", "Cr", "Cr", "Cr", "Cr", "Cr", "P", "Cr", "Cr", "Cr", "P", "P", "P", "P", "In", "In", "In", "P", "P", "P", "In", "In", "In", "P", "P", "P", "In", "In", "In", "P", "P", "P", "In", "In", "In", "P", "P", "P", "In", "In", "In", "P", "P", "P", "In", "In", "In", "P", "P", "P", "In", "In", "In", "P", "P", "P", "In", "In", "In", "P", "P", "P", "P", "Cr", "Cr", "Cr", "Cr", "Cr", "Cr", "Cr", "Cr", "Cr", "Cr", "Cr", "Cr", "Cr", "Cr", "Cr", "Cr", "Cr", "Cr", "Cr", "Cr", "Cr", "Cr", "Cr", "Cr", "Cr", "Cr", "Cr", "Cr", "Cr", "Cr", "Cr", "Cr", "Cr", "Cr", "Cr", "Cr", "Cr", "Cr", "Cr", "Cr"], "cartesian_positions_angstrom": [[0.154, 3.463, -15.767], [-1.941, 1.381, -15.77], [-6.115, 3.475, -15.733], [-4.043, 5.556, -15.697], [-4.266, 7.839, -14.824], [-2.132, 3.657, -14.848], [-0.034, 5.755, -14.828], [-6.3, 5.743, -14.759], [-2.305, 5.934, -14.105], [1.82, 3.899, -14.006], [-0.254, 1.806, -14.038], [-4.501, 3.822, -13.893], [-6.7, 3.882, -13.308], [-0.505, 4.088, -13.111], [-2.532, 2.011, -13.057], [-4.179, 6.459, -12.7], [-2.766, 4.352, -12.527], [1.095, 2.513, -12.354], [3.283, 4.532, -12.402], [-0.506, 6.234, -12.276], [-2.5, 6.338, -10.393], [-2.222, 2.032, -10.359], [-5.686, 6.234, -10.286], [-6.256, 4.187, -8.851], [-2.103, 4.186, -8.917], [2.091, 4.141, -8.846], [-4.157, 4.141, -7.374], [4.176, 4.222, -7.362], [-0.027, 4.161, -7.406], [-4.172, 6.263, -5.918], [-0.005, 2.11, -5.886], [-4.174, 2.064, -5.903], [-2.087, 2.087, -4.428], [-2.087, 6.262, -4.428], [-6.262, 6.262, -4.428], [-2.087, 4.174, -2.952], [-6.262, 4.174, -2.952], [2.087, 4.174, -2.952], [4.174, 4.174, -1.476], [0.0, 4.174, -1.476], [-4.174, 4.174, -1.476], [0.0, 2.087, 0.0], [-4.174, 2.087, 0.0], [-4.174, 6.262, 0.0], [-2.087, 6.262, 1.476], [2.087, 2.087, 1.476], [-2.087, 2.087, 1.476], [-6.262, 4.174, 2.952], [2.087, 4.174, 2.952], [-2.087, 4.174, 2.952], [0.0, 4.174, 4.428], [-4.174, 4.174, 4.428], [0.0, 0.0, 4.428], [-4.176, 2.086, 5.904], [-4.122, 6.255, 5.89], [0.008, 2.084, 5.924], [2.154, 2.084, 7.344], [-2.11, 2.085, 7.393], [-2.067, 6.214, 7.412], [-6.237, 4.175, 8.834], [-2.026, 4.142, 8.93], [2.098, 4.144, 8.869], [0.014, 0.583, 10.202], [-4.183, 4.073, 10.369], [0.092, 3.625, 10.452], [0.23, 5.668, 12.401], [-5.965, 5.666, 12.49], [-3.885, 7.672, 12.475], [-1.866, 3.615, 12.566], [0.042, 1.794, 12.861], [-4.174, 3.818, 13.02], [2.072, 3.836, 13.068], [-2.056, 5.914, 13.099], [-2.283, 1.895, 13.996], [-0.149, 4.005, 14.066], [-6.436, 4.015, 14.03], [-4.342, 6.095, 14.074], [3.765, 4.248, 14.786], [1.686, 2.146, 14.798], [-0.411, 6.314, 14.819], [-2.492, 4.238, 14.853], [-0.606, 2.335, 15.74], [1.481, 4.438, 15.76], [-4.786, 4.427, 15.768], [-2.7, 6.523, 15.766], [-7.074, 4.643, 16.642], [-2.894, 2.542, 16.626], [-4.986, 6.733, 16.651], [-0.808, 4.638, 16.647], [-1.007, 0.659, 17.504], [-5.183, 2.746, 17.513], [1.083, 2.745, 17.498], [-3.094, 4.837, 17.523], [0.875, 5.046, 18.417], [-3.306, 7.131, 18.395], [-1.214, 2.956, 18.405], [-5.4, 5.051, 18.417], [-1.422, 5.244, 19.297], [2.751, 3.166, 19.318], [-3.502, 3.156, 19.284], [0.669, 1.084, 19.315], [-3.709, 5.466, 20.19], [0.46, 3.377, 20.191], [-5.796, 3.378, 20.199], [-1.633, 1.288, 20.196], [-6.014, 5.671, 21.09], [-1.813, 3.591, 21.057], [-3.917, 7.738, 21.034], [0.268, 5.662, 21.084]]}}, {"contact_face": "(110)", "contact_strains_percent": [2.0, 0.6], "area_angstrom2": 104.6, "formula": "Cr118In48P56", "electron_barrier_eV": 0.64, "hole_barrier_eV": 0.69, "interface_energy_J_per_m2": 1.06, "rough_electron_barriers_at_the_semiconductors_upper_and_lower_faces_from_the_field_in_its_middle_eV": [0.72, 0.57], "k_mesh": [4, 2, 1], "largest_force_eV_per_angstrom": 0.068, "relaxation_settled": true, "thickest_mixed_layer_angstrom": 0.3, "contact_atoms": 118, "contact_atoms_over_3.6_angstrom_from_the_semiconductors": 62, "structure_from_the_learned_potential": {"lattice_angstrom": [[4.174, 8.349, 0.0], [-8.349, 8.349, 0.0], [-1.02, 6.483, 37.894]], "species": ["Cr", "Cr", "Cr", "Cr", "Cr", "Cr", "Cr", "Cr", "Cr", "Cr", "Cr", "Cr", "Cr", "Cr", "Cr", "Cr", "Cr", "Cr", "P", "P", "Cr", "P", "P", "Cr", "Cr", "Cr", "Cr", "Cr", "Cr", "Cr", "Cr", "Cr", "Cr", "Cr", "Cr", "Cr", "P", "P", "P", "In", "In", "In", "In", "In", "In", "P", "P", "P", "P", "P", "P", "In", "In", "In", "In", "In", "In", "P", "P", "P", "P", "P", "P", "In", "In", "In", "In", "In", "In", "P", "P", "P", "P", "P", "P", "In", "In", "In", "In", "In", "In", "P", "P", "P", "P", "P", "P", "In", "In", "In", "In", "In", "In", "P", "P", "P", "P", "P", "P", "In", "In", "In", "In", "In", "In", "P", "P", "P", "P", "P", "P", "In", "In", "In", "In", "In", "In", "P", "P", "P", "P", "P", "P", "In", "In", "In", "In", "In", "In", "P", "P", "P", "Cr", "Cr", "Cr", "Cr", "Cr", "Cr", "Cr", "Cr", "Cr", "Cr", "Cr", "Cr", "Cr", "P", "P", "P", "Cr", "P", "Cr", "Cr", "Cr", "Cr", "Cr", "Cr", "Cr", "Cr", "Cr", "Cr", "Cr", "Cr", "Cr", "Cr", "Cr", "Cr", "Cr", "Cr", "Cr", "Cr", "Cr", "Cr", "Cr", "Cr", "Cr", "Cr", "Cr", "Cr", "Cr", "Cr", "Cr", "Cr", "Cr", "Cr", "Cr", "Cr", "Cr", "Cr", "Cr", "Cr", "Cr", "Cr", "Cr", "Cr", "Cr", "Cr", "Cr", "Cr", "Cr", "Cr", "Cr", "Cr", "Cr", "Cr", "Cr", "Cr", "Cr", "Cr", "Cr", "Cr", "Cr", "Cr", "Cr", "Cr", "Cr", "Cr", "Cr", "Cr", "Cr", "Cr", "Cr", "Cr"], "cartesian_positions_angstrom": [[-0.743, 5.093, -15.058], [0.893, 6.881, -15.005], [-7.696, 7.771, -14.983], [0.23, 9.681, -14.981], [-3.747, 8.764, -14.955], [-5.134, 14.308, -14.969], [-4.425, 11.503, -14.941], [-0.034, 2.26, -14.962], [-1.421, 7.861, -14.944], [-5.351, 6.928, -14.931], [-0.478, 12.445, -14.936], [-3.047, 5.947, -14.938], [-2.819, 13.336, -14.92], [2.516, 8.745, -14.929], [1.582, 4.085, -14.92], [-6.067, 9.676, -14.881], [-2.327, 3.179, -14.885], [-2.086, 10.604, -14.846], [-0.452, 3.829, -13.09], [0.608, 8.292, -13.051], [-1.708, 9.108, -13.05], [-4.786, 12.875, -13.036], [-3.407, 7.398, -13.022], [0.368, 0.711, -13.022], [-3.124, 14.687, -13.022], [-5.05, 5.555, -13.005], [-6.492, 11.102, -13.018], [1.171, 5.66, -13.02], [2.249, 10.134, -13.014], [2.829, 7.201, -13.007], [-2.7, 4.754, -13.0], [-5.753, 8.275, -12.998], [-1.024, 6.342, -12.976], [-2.407, 11.954, -12.958], [-0.046, 10.845, -12.886], [-4.109, 10.212, -12.852], [-0.002, 2.297, -11.477], [-0.292, 12.491, -11.372], [-4.037, 15.945, -11.291], [-2.398, 10.407, -10.522], [1.876, 6.34, -10.406], [-5.697, 10.34, -10.427], [-1.704, 6.124, -10.394], [-2.023, 14.492, -10.389], [1.742, 10.487, -10.32], [-2.066, 8.314, -8.978], [-6.203, 12.516, -8.943], [-6.109, 8.304, -8.886], [-2.202, 12.443, -8.831], [1.992, 8.37, -8.828], [-2.106, 4.171, -8.781], [0.041, 0.013, -7.494], [0.056, 4.121, -7.415], [-0.06, 8.352, -7.345], [-0.074, 12.537, -7.385], [-4.089, 8.339, -7.368], [-4.236, 12.561, -7.325], [0.014, 2.052, -5.924], [-0.003, 6.229, -5.92], [-0.011, 10.449, -5.897], [-4.172, 6.261, -5.893], [-4.17, 10.434, -5.897], [-4.174, 14.667, -5.908], [-6.262, 6.262, -4.428], [-6.262, 10.436, -4.428], [2.087, 6.262, -4.428], [-2.087, 2.087, -4.428], [-2.087, 6.262, -4.428], [-2.087, 10.436, -4.428], [-6.262, 8.349, -2.952], [2.087, 4.174, -2.952], [2.087, 8.349, -2.952], [-2.087, 4.174, -2.952], [-2.087, 8.349, -2.952], [-2.087, 12.524, -2.952], [0.0, 12.524, -1.476], [-4.174, 8.349, -1.476], [-4.174, 12.524, -1.476], [0.0, 0.0, -1.476], [0.0, 4.174, -1.476], [0.0, 8.349, -1.476], [-4.174, 6.262, 0.0], [-4.174, 10.436, 0.0], [-4.174, 14.611, 0.0], [0.0, 2.087, 0.0], [0.0, 6.262, 0.0], [0.0, 10.436, 0.0], [-2.087, 2.087, 1.476], [-2.087, 6.262, 1.476], [-2.087, 10.436, 1.476], [-2.087, 14.611, 1.476], [-6.262, 10.436, 1.476], [2.087, 6.262, 1.476], [-2.087, 4.174, 2.952], [-2.087, 8.349, 2.952], [-2.087, 12.524, 2.952], [-6.262, 8.349, 2.952], [2.087, 4.174, 2.952], [2.087, 8.349, 2.952], [0.0, 0.0, 4.428], [0.0, 4.174, 4.428], [0.0, 8.349, 4.428], [-4.174, 4.174, 4.428], [-4.174, 8.349, 4.428], [-4.174, 12.524, 4.428], [-0.017, 2.087, 5.913], [0.068, 6.254, 5.902], [-0.098, 10.438, 5.872], [-4.156, 6.254, 5.919], [-4.116, 10.447, 5.876], [-4.197, 14.61, 5.912], [-2.114, 14.6, 7.374], [-6.195, 10.446, 7.305], [2.109, 6.308, 7.482], [-2.196, 2.094, 7.308], [-2.008, 6.218, 7.368], [-2.11, 10.434, 7.488], [-6.341, 8.391, 8.789], [-2.232, 8.27, 8.848], [-2.02, 4.104, 8.838], [-6.118, 12.478, 8.855], [1.911, 8.45, 8.892], [-1.948, 12.57, 8.948], [-0.09, 0.693, 10.199], [0.16, 3.681, 10.287], [-4.055, 12.505, 10.426], [-4.447, 7.714, 10.391], [-0.24, 8.493, 10.442], [-3.982, 4.612, 10.48], [-0.918, 5.911, 11.289], [-4.101, 15.108, 11.325], [-3.35, 9.925, 11.39], [-1.412, 10.212, 12.9], [-4.62, 6.4, 12.891], [0.63, 1.723, 12.903], [3.253, 8.342, 12.932], [-5.358, 9.304, 12.944], [-6.812, 7.302, 12.958], [-2.364, 5.422, 12.961], [0.095, 4.636, 12.973], [-2.995, 8.271, 12.972], [0.962, 9.101, 12.996], [-0.68, 7.433, 13.011], [-4.671, 13.777, 13.018], [0.257, 11.894, 13.057], [-1.641, 2.715, 13.053], [-6.096, 11.822, 13.091], [-1.975, 12.871, 13.078], [-3.738, 11.279, 13.093], [1.574, 6.571, 13.159], [-2.675, 6.874, 14.894], [-7.315, 8.725, 14.91], [-4.962, 7.809, 14.912], [-2.452, 14.322, 14.914], [0.613, 10.603, 14.929], [-3.354, 9.656, 14.936], [-1.049, 8.758, 14.94], [-4.761, 15.221, 14.933], [0.352, 3.169, 14.93], [-0.334, 5.955, 14.938], [-4.323, 5.002, 14.939], [-1.938, 4.127, 14.952], [-1.247, 1.317, 14.977], [-5.684, 10.523, 14.975], [-1.744, 11.502, 14.989], [1.952, 5.022, 15.001], [1.276, 7.872, 15.034], [-4.078, 12.452, 15.03], [-4.403, 13.842, 16.959], [3.264, 8.279, 16.957], [0.932, 9.206, 16.961], [0.7, 1.774, 16.954], [-1.608, 2.71, 16.942], [0.24, 11.986, 16.946], [-2.092, 12.908, 16.956], [-6.052, 11.983, 16.949], [-0.004, 4.566, 16.97], [-2.319, 5.488, 16.909], [-4.636, 6.415, 16.928], [-6.96, 7.337, 16.916], [1.624, 6.415, 16.953], [-0.708, 7.349, 16.958], [-3.017, 8.269, 16.94], [-5.339, 9.194, 16.939], [-1.384, 10.132, 16.926], [-3.719, 11.055, 16.967], [-4.753, 15.227, 18.948], [-1.271, 1.315, 18.955], [0.577, 10.59, 18.945], [0.344, 3.168, 18.956], [-1.968, 4.097, 18.952], [-4.287, 5.025, 18.938], [-2.432, 14.308, 18.942], [1.971, 5.027, 18.959], [-0.353, 5.948, 18.941], [-2.67, 6.885, 18.947], [-4.99, 7.804, 18.94], [-7.302, 8.739, 18.967], [1.281, 7.814, 18.966], [-1.043, 8.735, 18.948], [-3.369, 9.661, 18.946], [-5.691, 10.589, 18.957], [-1.741, 11.522, 18.946], [-4.07, 12.445, 18.951], [3.252, 8.275, 20.997], [-1.638, 2.692, 20.956], [0.239, 11.994, 20.926], [0.007, 4.562, 20.958], [-2.323, 5.48, 20.933], [-4.643, 6.427, 20.942], [-6.958, 7.348, 20.94], [1.618, 6.414, 20.953], [-0.701, 7.349, 20.968], [-3.012, 8.275, 20.934], [-5.326, 9.202, 20.989], [0.696, 1.779, 20.967], [0.928, 9.199, 20.95], [-1.396, 10.128, 20.952], [-3.729, 11.064, 20.937], [-6.04, 11.976, 20.963], [-2.101, 12.904, 20.936], [-4.404, 13.855, 20.95]]}, "structure_relaxed_in_r2scan": {"lattice_angstrom": [[4.174, 8.349, 0.0], [-8.349, 8.349, 0.0], [-1.025, 6.456, 37.74]], "species": ["Cr", "Cr", "Cr", "Cr", "Cr", "Cr", "Cr", "Cr", "Cr", "Cr", "Cr", "Cr", "Cr", "Cr", "Cr", "Cr", "Cr", "Cr", "P", "P", "Cr", "P", "P", "Cr", "Cr", "Cr", "Cr", "Cr", "Cr", "Cr", "Cr", "Cr", "Cr", "Cr", "Cr", "Cr", "P", "P", "P", "In", "In", "In", "In", "In", "In", "P", "P", "P", "P", "P", "P", "In", "In", "In", "In", "In", "In", "P", "P", "P", "P", "P", "P", "In", "In", "In", "In", "In", "In", "P", "P", "P", "P", "P", "P", "In", "In", "In", "In", "In", "In", "P", "P", "P", "P", "P", "P", "In", "In", "In", "In", "In", "In", "P", "P", "P", "P", "P", "P", "In", "In", "In", "In", "In", "In", "P", "P", "P", "P", "P", "P", "In", "In", "In", "In", "In", "In", "P", "P", "P", "P", "P", "P", "In", "In", "In", "In", "In", "In", "P", "P", "P", "Cr", "Cr", "Cr", "Cr", "Cr", "Cr", "Cr", "Cr", "Cr", "Cr", "Cr", "Cr", "Cr", "P", "P", "P", "Cr", "P", "Cr", "Cr", "Cr", "Cr", "Cr", "Cr", "Cr", "Cr", "Cr", "Cr", "Cr", "Cr", "Cr", "Cr", "Cr", "Cr", "Cr", "Cr", "Cr", "Cr", "Cr", "Cr", "Cr", "Cr", "Cr", "Cr", "Cr", "Cr", "Cr", "Cr", "Cr", "Cr", "Cr", "Cr", "Cr", "Cr", "Cr", "Cr", "Cr", "Cr", "Cr", "Cr", "Cr", "Cr", "Cr", "Cr", "Cr", "Cr", "Cr", "Cr", "Cr", "Cr", "Cr", "Cr", "Cr", "Cr", "Cr", "Cr", "Cr", "Cr", "Cr", "Cr", "Cr", "Cr", "Cr", "Cr", "Cr", "Cr", "Cr", "Cr", "Cr", "Cr"], "cartesian_positions_angstrom": [[-0.729, 5.122, -15.011], [0.903, 6.917, -14.946], [-7.683, 7.794, -14.926], [0.246, 9.735, -14.924], [-3.732, 8.813, -14.907], [-5.114, 14.32, -14.93], [-4.402, 11.51, -14.887], [-0.004, 2.274, -14.928], [-1.406, 7.878, -14.894], [-5.325, 6.96, -14.881], [-0.45, 12.482, -14.896], [-3.026, 5.995, -14.908], [-2.813, 13.354, -14.864], [2.527, 8.761, -14.875], [1.61, 4.127, -14.866], [-6.048, 9.687, -14.83], [-2.316, 3.218, -14.848], [-2.062, 10.639, -14.803], [-0.442, 3.856, -13.107], [0.618, 8.362, -13.034], [-1.681, 9.156, -13.014], [-4.761, 12.879, -12.998], [-3.382, 7.434, -12.998], [0.4, 0.72, -12.99], [-3.151, 14.709, -12.985], [-5.025, 5.599, -12.968], [-6.494, 11.111, -12.972], [1.195, 5.65, -13.031], [2.263, 10.217, -12.961], [2.8, 7.271, -12.971], [-2.673, 4.769, -12.968], [-5.699, 8.319, -12.975], [-0.997, 6.387, -12.938], [-2.352, 12.0, -12.919], [-0.017, 10.933, -12.807], [-4.082, 10.2, -12.831], [0.031, 2.301, -11.437], [-0.143, 12.604, -11.292], [-4.09, 15.962, -11.251], [-2.385, 10.419, -10.501], [1.89, 6.299, -10.401], [-5.648, 10.323, -10.408], [-1.76, 6.151, -10.375], [-2.035, 14.494, -10.386], [1.744, 10.48, -10.272], [-2.076, 8.326, -8.965], [-6.2, 12.488, -8.956], [-6.143, 8.295, -8.887], [-2.183, 12.442, -8.837], [1.991, 8.352, -8.83], [-2.096, 4.178, -8.764], [0.025, 0.01, -7.467], [0.074, 4.117, -7.409], [-0.065, 8.352, -7.343], [-0.063, 12.534, -7.369], [-4.107, 8.337, -7.369], [-4.23, 12.557, -7.337], [0.013, 2.056, -5.918], [-0.002, 6.227, -5.921], [-0.014, 10.445, -5.893], [-4.175, 6.262, -5.892], [-4.174, 10.436, -5.901], [-4.176, 14.655, -5.911], [-6.262, 6.262, -4.428], [-6.262, 10.436, -4.428], [2.087, 6.262, -4.428], [-2.087, 2.087, -4.428], [-2.087, 6.262, -4.428], [-2.087, 10.436, -4.428], [-6.262, 8.349, -2.952], [2.087, 4.174, -2.952], [2.087, 8.349, -2.952], [-2.087, 4.174, -2.952], [-2.087, 8.349, -2.952], [-2.087, 12.524, -2.952], [0.0, 12.524, -1.476], [-4.174, 8.349, -1.476], [-4.174, 12.524, -1.476], [0.0, 0.0, -1.476], [0.0, 4.174, -1.476], [0.0, 8.349, -1.476], [-4.174, 6.262, 0.0], [-4.174, 10.436, 0.0], [-4.174, 14.611, 0.0], [0.0, 2.087, 0.0], [0.0, 6.262, 0.0], [0.0, 10.436, 0.0], [-2.087, 2.087, 1.476], [-2.087, 6.262, 1.476], [-2.087, 10.436, 1.476], [-2.087, 14.611, 1.476], [-6.262, 10.436, 1.476], [2.087, 6.262, 1.476], [-2.087, 4.174, 2.952], [-2.087, 8.349, 2.952], [-2.087, 12.524, 2.952], [-6.262, 8.349, 2.952], [2.087, 4.174, 2.952], [2.087, 8.349, 2.952], [0.0, 0.0, 4.428], [0.0, 4.174, 4.428], [0.0, 8.349, 4.428], [-4.174, 4.174, 4.428], [-4.174, 8.349, 4.428], [-4.174, 12.524, 4.428], [-0.007, 2.083, 5.915], [0.062, 6.257, 5.903], [-0.098, 10.436, 5.882], [-4.161, 6.253, 5.923], [-4.123, 10.449, 5.879], [-4.201, 14.61, 5.923], [-2.111, 14.612, 7.383], [-6.19, 10.446, 7.318], [2.094, 6.313, 7.479], [-2.186, 2.07, 7.294], [-2.015, 6.223, 7.364], [-2.122, 10.434, 7.482], [-6.332, 8.394, 8.814], [-2.249, 8.269, 8.86], [-2.005, 4.093, 8.816], [-6.125, 12.485, 8.87], [1.906, 8.454, 8.908], [-1.942, 12.572, 8.963], [-0.092, 0.715, 10.204], [0.151, 3.683, 10.288], [-4.058, 12.537, 10.409], [-4.43, 7.66, 10.4], [-0.237, 8.535, 10.453], [-3.96, 4.42, 10.499], [-0.938, 5.95, 11.221], [-4.095, 15.135, 11.327], [-3.293, 9.903, 11.38], [-1.399, 10.179, 12.894], [-4.597, 6.438, 12.94], [0.616, 1.751, 12.899], [3.241, 8.243, 12.942], [-5.356, 9.301, 12.929], [-6.825, 7.283, 12.99], [-2.321, 5.455, 12.937], [0.109, 4.66, 12.929], [-3.02, 8.245, 12.971], [0.979, 9.163, 13.01], [-0.691, 7.413, 12.998], [-4.799, 13.728, 12.95], [0.256, 11.912, 13.04], [-1.622, 2.774, 13.064], [-6.115, 11.794, 13.065], [-1.987, 12.904, 13.063], [-3.749, 11.297, 13.057], [1.538, 6.576, 13.144], [-2.644, 6.884, 14.911], [-7.311, 8.723, 14.879], [-4.956, 7.815, 14.905], [-2.462, 14.322, 14.916], [0.633, 10.6, 14.913], [-3.359, 9.647, 14.918], [-1.057, 8.78, 14.918], [-4.78, 15.233, 14.901], [0.357, 3.164, 14.869], [-0.319, 5.987, 14.913], [-4.327, 5.007, 14.89], [-1.933, 4.141, 14.945], [-1.242, 1.317, 14.958], [-5.675, 10.517, 14.948], [-1.739, 11.5, 14.953], [1.944, 5.029, 14.988], [1.27, 7.886, 14.993], [-4.078, 12.472, 14.963], [-4.408, 13.858, 16.929], [3.265, 8.284, 16.911], [0.932, 9.209, 16.939], [0.713, 1.784, 16.908], [-1.595, 2.711, 16.914], [0.253, 11.994, 16.907], [-2.087, 12.908, 16.929], [-6.045, 11.984, 16.918], [-0.006, 4.568, 16.928], [-2.318, 5.494, 16.877], [-4.635, 6.431, 16.882], [-6.96, 7.345, 16.879], [1.636, 6.417, 16.932], [-0.688, 7.364, 16.914], [-3.006, 8.276, 16.901], [-5.337, 9.198, 16.895], [-1.38, 10.134, 16.883], [-3.715, 11.058, 16.923], [-4.738, 15.225, 18.888], [-1.261, 1.324, 18.882], [0.579, 10.594, 18.878], [0.358, 3.167, 18.889], [-1.961, 4.11, 18.89], [-4.275, 5.023, 18.878], [-2.43, 14.318, 18.87], [1.97, 5.034, 18.882], [-0.348, 5.94, 18.881], [-2.657, 6.892, 18.883], [-4.982, 7.802, 18.872], [-7.299, 8.743, 18.896], [1.292, 7.826, 18.906], [-1.03, 8.738, 18.891], [-3.357, 9.665, 18.874], [-5.677, 10.597, 18.894], [-1.732, 11.537, 18.874], [-4.07, 12.438, 18.884], [3.264, 8.279, 20.893], [-1.624, 2.7, 20.851], [0.242, 12.001, 20.826], [0.018, 4.565, 20.865], [-2.311, 5.488, 20.852], [-4.64, 6.436, 20.834], [-6.946, 7.35, 20.856], [1.627, 6.414, 20.869], [-0.69, 7.349, 20.882], [-3.006, 8.277, 20.845], [-5.319, 9.205, 20.884], [0.71, 1.774, 20.874], [0.949, 9.204, 20.86], [-1.386, 10.125, 20.86], [-3.711, 11.067, 20.843], [-6.03, 11.968, 20.882], [-2.092, 12.922, 20.823], [-4.402, 13.86, 20.844]]}}, {"contact_face": "(100)", "contact_strains_percent": [4.3, 4.3], "area_angstrom2": 69.7, "formula": "Cr72In32P40", "electron_barrier_eV": 0.05, "hole_barrier_eV": 1.29, "interface_energy_J_per_m2": 0.78, "k_mesh": [4, 4, 1], "largest_force_eV_per_angstrom": 0.057, "relaxation_settled": true, "thickest_mixed_layer_angstrom": 0.0, "contact_atoms": 72, "contact_atoms_over_3.6_angstrom_from_the_semiconductors": 44, "structure_from_the_learned_potential": {"lattice_angstrom": [[8.349, 0.0, 0.0], [0.0, 8.349, 0.0], [-0.028, 0.016, 37.827]], "species": ["Cr", "Cr", "Cr", "Cr", "Cr", "Cr", "Cr", "Cr", "Cr", "Cr", "Cr", "Cr", "Cr", "Cr", "Cr", "Cr", "Cr", "Cr", "Cr", "Cr", "Cr", "Cr", "Cr", "Cr", "P", "P", "P", "P", "P", "P", "In", "In", "In", "In", "P", "P", "P", "P", "In", "In", "In", "In", "P", "P", "P", "P", "In", "In", "In", "In", "P", "P", "P", "P", "In", "In", "In", "In", "P", "P", "P", "P", "In", "In", "In", "In", "P", "P", "P", "P", "In", "In", "In", "In", "P", "P", "P", "P", "In", "In", "In", "In", "P", "P", "P", "P", "In", "In", "In", "In", "P", "P", "P", "P", "P", "P", "Cr", "Cr", "Cr", "Cr", "Cr", "Cr", "Cr", "Cr", "Cr", "Cr", "Cr", "Cr", "Cr", "Cr", "Cr", "Cr", "Cr", "Cr", "Cr", "Cr", "Cr", "Cr", "Cr", "Cr", "Cr", "Cr", "Cr", "Cr", "Cr", "Cr", "Cr", "Cr", "Cr", "Cr", "Cr", "Cr", "Cr", "Cr", "Cr", "Cr", "Cr", "Cr", "Cr", "Cr", "Cr", "Cr", "Cr", "Cr"], "cartesian_positions_angstrom": [[2.094, 6.243, -16.144], [2.094, 2.068, -16.144], [4.174, 8.33, -16.113], [8.363, 4.156, -16.112], [4.174, 4.156, -16.113], [8.363, 8.331, -16.112], [6.269, 2.069, -16.066], [6.269, 6.244, -16.066], [6.271, 4.153, -14.759], [6.271, 8.327, -14.759], [4.166, 6.241, -14.717], [0.027, 2.067, -14.717], [4.165, 2.066, -14.716], [0.027, 6.241, -14.717], [2.095, 8.33, -14.688], [2.095, 4.155, -14.688], [2.096, 6.244, -13.412], [2.097, 2.07, -13.412], [4.216, 8.329, -13.36], [4.216, 4.154, -13.36], [8.328, 8.329, -13.359], [8.328, 4.156, -13.359], [6.273, 2.068, -13.168], [6.272, 6.242, -13.166], [6.274, 4.155, -12.356], [6.274, 8.33, -12.356], [4.049, 6.242, -12.242], [4.049, 2.068, -12.241], [0.14, 2.069, -12.246], [0.14, 6.243, -12.244], [2.09, 6.264, -10.443], [2.089, 2.09, -10.444], [6.24, 2.078, -10.342], [6.246, 6.253, -10.342], [2.087, 4.178, -8.936], [2.087, 8.352, -8.936], [6.26, 4.167, -8.838], [6.261, 8.342, -8.838], [4.147, 4.175, -7.383], [4.147, 8.349, -7.383], [0.025, 4.175, -7.385], [0.025, 8.349, -7.385], [4.166, 6.261, -5.926], [4.166, 2.086, -5.926], [0.011, 6.261, -5.927], [0.011, 2.086, -5.926], [6.262, 2.087, -4.428], [6.262, 6.262, -4.428], [2.087, 2.087, -4.428], [2.087, 6.262, -4.428], [6.262, 4.174, -2.952], [6.262, 0.0, -2.952], [2.087, 4.174, -2.952], [2.087, 0.0, -2.952], [0.0, 8.349, -1.476], [0.0, 4.174, -1.476], [4.174, 8.349, -1.476], [4.174, 4.174, -1.476], [0.0, 2.087, 0.0], [0.0, 6.262, 0.0], [4.174, 2.087, 0.0], [4.174, 6.262, 0.0], [2.087, 6.262, 1.476], [2.087, 2.087, 1.476], [6.262, 6.262, 1.476], [6.262, 2.087, 1.476], [2.087, 0.0, 2.952], [2.087, 4.174, 2.952], [6.262, 0.0, 2.952], [6.262, 4.174, 2.952], [4.174, 4.174, 4.428], [4.174, 8.349, 4.428], [0.0, 4.174, 4.428], [0.0, 0.0, 4.428], [4.188, 6.26, 5.926], [4.188, 2.086, 5.926], [-0.014, 6.26, 5.924], [-0.014, 2.086, 5.924], [6.262, 2.09, 7.417], [6.262, 6.265, 7.416], [2.086, 2.086, 7.352], [2.086, 6.261, 7.352], [2.086, 8.347, 8.845], [2.087, 4.173, 8.845], [6.266, 4.176, 8.918], [6.264, 8.35, 8.919], [4.11, 4.174, 10.402], [4.108, 8.348, 10.402], [0.066, 0.003, 10.407], [0.068, 4.178, 10.408], [4.002, 2.086, 12.231], [4.002, 6.259, 12.231], [0.136, 2.086, 12.233], [0.136, 6.261, 12.233], [6.249, 4.171, 12.366], [6.249, 8.346, 12.366], [6.247, 2.084, 13.226], [6.247, 6.258, 13.226], [8.35, 4.172, 13.289], [4.147, 8.346, 13.289], [4.147, 4.171, 13.29], [8.35, 8.346, 13.29], [2.07, 2.084, 13.45], [2.07, 6.259, 13.45], [2.072, -0.001, 14.671], [2.072, 4.173, 14.671], [4.139, 2.084, 14.702], [4.138, 6.258, 14.702], [0.005, 6.259, 14.704], [0.005, 2.084, 14.704], [6.249, 4.17, 14.755], [6.248, 8.344, 14.755], [6.244, 2.086, 16.065], [6.244, 6.26, 16.065], [8.329, 4.172, 16.096], [4.158, 4.173, 16.096], [4.157, -0.002, 16.096], [8.329, -0.002, 16.096], [2.069, 2.085, 16.142], [2.069, 6.259, 16.142], [2.069, -0.003, 17.494], [8.33, 6.259, 17.5], [2.069, 4.172, 17.494], [8.33, 2.085, 17.5], [6.243, -0.003, 17.506], [4.156, 6.259, 17.499], [6.243, 4.172, 17.506], [4.156, 2.084, 17.499], [2.068, 2.084, 18.909], [8.32, -0.003, 18.908], [2.068, 6.259, 18.909], [8.32, 4.172, 18.908], [6.242, 2.084, 18.91], [4.165, -0.003, 18.908], [6.242, 6.259, 18.911], [4.165, 4.172, 18.908], [2.067, 4.172, 20.321], [8.331, 2.084, 20.318], [2.067, -0.003, 20.321], [8.331, 6.259, 20.318], [6.242, 4.172, 20.315], [4.153, 2.084, 20.318], [6.242, -0.003, 20.315], [4.153, 6.259, 20.318]]}, "structure_relaxed_in_r2scan": {"lattice_angstrom": [[8.349, 0.0, 0.0], [0.0, 8.349, 0.0], [-0.016, 0.01, 37.655]], "species": ["Cr", "Cr", "Cr", "Cr", "Cr", "Cr", "Cr", "Cr", "Cr", "Cr", "Cr", "Cr", "Cr", "Cr", "Cr", "Cr", "Cr", "Cr", "Cr", "Cr", "Cr", "Cr", "Cr", "Cr", "P", "P", "P", "P", "P", "P", "In", "In", "In", "In", "P", "P", "P", "P", "In", "In", "In", "In", "P", "P", "P", "P", "In", "In", "In", "In", "P", "P", "P", "P", "In", "In", "In", "In", "P", "P", "P", "P", "In", "In", "In", "In", "P", "P", "P", "P", "In", "In", "In", "In", "P", "P", "P", "P", "In", "In", "In", "In", "P", "P", "P", "P", "In", "In", "In", "In", "P", "P", "P", "P", "P", "P", "Cr", "Cr", "Cr", "Cr", "Cr", "Cr", "Cr", "Cr", "Cr", "Cr", "Cr", "Cr", "Cr", "Cr", "Cr", "Cr", "Cr", "Cr", "Cr", "Cr", "Cr", "Cr", "Cr", "Cr", "Cr", "Cr", "Cr", "Cr", "Cr", "Cr", "Cr", "Cr", "Cr", "Cr", "Cr", "Cr", "Cr", "Cr", "Cr", "Cr", "Cr", "Cr", "Cr", "Cr", "Cr", "Cr", "Cr", "Cr"], "cartesian_positions_angstrom": [[2.092, 6.25, -16.058], [2.092, 2.076, -16.058], [4.178, 8.338, -16.069], [8.355, 4.163, -16.069], [4.178, 4.163, -16.069], [8.355, 8.338, -16.069], [6.266, 2.076, -16.029], [6.266, 6.25, -16.029], [6.266, 4.164, -14.693], [6.266, 8.338, -14.693], [4.185, 6.251, -14.688], [-0.001, 2.076, -14.688], [4.185, 2.076, -14.688], [-0.001, 6.251, -14.688], [2.092, 8.338, -14.635], [2.092, 4.163, -14.635], [2.091, 6.251, -13.34], [2.091, 2.076, -13.34], [4.239, 8.338, -13.323], [4.239, 4.163, -13.323], [8.293, 8.338, -13.322], [8.293, 4.163, -13.322], [6.266, 2.076, -13.175], [6.266, 6.251, -13.174], [6.266, 4.164, -12.298], [6.266, 8.338, -12.298], [4.04, 6.25, -12.187], [4.04, 2.075, -12.187], [0.142, 2.075, -12.188], [0.142, 6.25, -12.188], [2.09, 6.265, -10.428], [2.09, 2.091, -10.428], [6.263, 2.079, -10.338], [6.263, 6.254, -10.337], [2.088, 4.177, -8.935], [2.088, 8.351, -8.935], [6.262, 4.168, -8.832], [6.262, 8.342, -8.832], [4.156, 4.173, -7.39], [4.156, 8.347, -7.39], [0.02, 4.173, -7.391], [0.02, 8.347, -7.391], [4.165, 6.26, -5.911], [4.165, 2.086, -5.911], [0.01, 6.26, -5.911], [0.01, 2.086, -5.911], [6.262, 2.087, -4.428], [6.262, 6.262, -4.428], [2.087, 2.087, -4.428], [2.087, 6.262, -4.428], [6.262, 4.174, -2.952], [6.262, 0.0, -2.952], [2.087, 4.174, -2.952], [2.087, 0.0, -2.952], [0.0, 8.349, -1.476], [0.0, 4.174, -1.476], [4.174, 8.349, -1.476], [4.174, 4.174, -1.476], [0.0, 2.087, 0.0], [0.0, 6.262, 0.0], [4.174, 2.087, 0.0], [4.174, 6.262, 0.0], [2.087, 6.262, 1.476], [2.087, 2.087, 1.476], [6.262, 6.262, 1.476], [6.262, 2.087, 1.476], [2.087, 0.0, 2.952], [2.087, 4.174, 2.952], [6.262, 0.0, 2.952], [6.262, 4.174, 2.952], [4.174, 4.174, 4.428], [4.174, 8.349, 4.428], [0.0, 4.174, 4.428], [0.0, 0.0, 4.428], [4.176, 6.262, 5.911], [4.176, 2.087, 5.911], [-0.007, 6.262, 5.91], [-0.007, 2.087, 5.91], [6.259, 2.087, 7.406], [6.259, 6.262, 7.406], [2.084, 2.087, 7.382], [2.084, 6.262, 7.382], [2.082, 8.349, 8.875], [2.082, 4.174, 8.874], [6.258, 4.174, 8.9], [6.258, 8.349, 8.9], [4.133, 4.174, 10.395], [4.133, 8.348, 10.395], [0.032, -0.001, 10.397], [0.032, 4.174, 10.397], [3.955, 2.086, 12.198], [3.955, 6.261, 12.198], [0.2, 2.086, 12.198], [0.2, 6.261, 12.198], [6.254, 4.173, 12.309], [6.254, 8.348, 12.309], [6.253, 2.086, 13.255], [6.253, 6.26, 13.255], [8.335, 4.173, 13.247], [4.172, 8.348, 13.245], [4.172, 4.173, 13.245], [8.335, 8.348, 13.247], [2.078, 2.086, 13.468], [2.078, 6.261, 13.468], [2.078, -0.001, 14.676], [2.078, 4.173, 14.676], [4.182, 2.086, 14.708], [4.182, 6.26, 14.708], [-0.027, 6.26, 14.708], [-0.027, 2.086, 14.708], [6.251, 4.173, 14.688], [6.251, 8.348, 14.688], [6.252, 2.086, 16.054], [6.252, 6.26, 16.054], [8.337, 4.173, 16.051], [4.166, 4.173, 16.05], [4.166, -0.002, 16.05], [8.337, -0.002, 16.051], [2.077, 2.086, 16.103], [2.077, 6.26, 16.103], [2.076, -0.002, 17.461], [8.341, 6.26, 17.453], [2.076, 4.173, 17.461], [8.341, 2.086, 17.453], [6.251, -0.002, 17.443], [4.161, 6.26, 17.453], [6.251, 4.173, 17.443], [4.161, 2.086, 17.453], [2.076, 2.086, 18.845], [8.34, -0.002, 18.824], [2.076, 6.26, 18.845], [8.34, 4.173, 18.824], [6.251, 2.086, 18.839], [4.162, -0.002, 18.824], [6.251, 6.26, 18.839], [4.162, 4.173, 18.824], [2.076, 4.173, 20.234], [8.336, 2.086, 20.222], [2.076, -0.002, 20.234], [8.336, 6.26, 20.222], [6.25, 4.173, 20.215], [4.164, 2.086, 20.222], [6.25, -0.002, 20.215], [4.164, 6.26, 20.222]]}}, {"contact_face": "(100)", "contact_strains_percent": [-1.6, -1.6], "area_angstrom2": 69.7, "formula": "Cr80In32P38", "electron_barrier_eV": 0.39, "hole_barrier_eV": 0.95, "interface_energy_J_per_m2": 1.06, "rough_electron_barriers_at_the_semiconductors_upper_and_lower_faces_from_the_field_in_its_middle_eV": [0.3, 0.48], "k_mesh": [4, 4, 1], "largest_force_eV_per_angstrom": 0.089, "relaxation_settled": true, "thickest_mixed_layer_angstrom": 1.6, "contact_atoms": 80, "contact_atoms_over_3.6_angstrom_from_the_semiconductors": 44, "structure_from_the_learned_potential": {"lattice_angstrom": [[8.349, 0.0, 0.0], [0.0, 8.349, 0.0], [-2.116, 3.582, 37.431]], "species": ["Cr", "Cr", "Cr", "Cr", "Cr", "Cr", "Cr", "Cr", "Cr", "Cr", "Cr", "Cr", "Cr", "Cr", "Cr", "Cr", "Cr", "Cr", "Cr", "Cr", "Cr", "Cr", "P", "Cr", "Cr", "Cr", "Cr", "P", "P", "P", "P", "In", "In", "In", "In", "P", "P", "P", "P", "In", "In", "In", "In", "P", "P", "P", "P", "In", "In", "In", "In", "P", "P", "P", "P", "In", "In", "In", "In", "P", "P", "P", "P", "In", "In", "In", "In", "P", "P", "P", "P", "In", "In", "In", "In", "P", "P", "P", "P", "In", "In", "In", "In", "P", "P", "P", "P", "In", "In", "In", "In", "Cr", "P", "P", "P", "P", "Cr", "Cr", "Cr", "Cr", "Cr", "Cr", "Cr", "Cr", "P", "Cr", "Cr", "Cr", "Cr", "Cr", "Cr", "Cr", "Cr", "Cr", "Cr", "Cr", "Cr", "Cr", "Cr", "Cr", "Cr", "Cr", "Cr", "Cr", "Cr", "Cr", "Cr", "Cr", "Cr", "Cr", "Cr", "Cr", "Cr", "Cr", "Cr", "Cr", "Cr", "Cr", "Cr", "Cr", "Cr", "Cr", "Cr", "Cr", "Cr", "Cr", "Cr", "Cr", "Cr", "Cr"], "cartesian_positions_angstrom": [[2.799, 1.387, -15.961], [5.586, 1.387, -15.96], [5.587, 6.947, -15.956], [2.8, 6.948, -15.958], [0.018, 4.168, -15.96], [5.582, 4.167, -15.917], [2.804, 4.168, -15.916], [0.018, 1.389, -15.912], [0.018, 6.946, -15.906], [6.971, 2.78, -14.545], [1.344, 8.343, -14.528], [1.417, 2.779, -14.545], [7.042, 8.342, -14.528], [1.418, 5.555, -14.54], [6.97, 5.554, -14.537], [4.192, 8.342, -14.506], [4.194, 5.542, -14.436], [4.194, 2.791, -14.439], [5.621, 1.384, -13.183], [2.759, 1.383, -13.186], [2.762, 6.95, -13.182], [5.631, 6.944, -13.179], [0.021, 4.166, -13.165], [5.65, 4.16, -13.025], [2.72, 4.163, -13.017], [0.022, 1.827, -12.681], [0.021, 6.509, -12.679], [7.089, 8.346, -12.178], [1.299, 8.341, -12.174], [4.188, 5.682, -11.935], [4.187, 2.645, -11.931], [6.719, 2.155, -10.374], [6.716, 6.178, -10.374], [1.614, 2.163, -10.364], [1.611, 6.175, -10.362], [2.055, 8.346, -8.916], [6.294, 8.342, -8.914], [6.301, 4.167, -8.827], [2.058, 4.17, -8.821], [4.179, 4.174, -7.392], [4.172, 8.348, -7.471], [0.003, 4.172, -7.294], [-0.0, 8.346, -7.387], [4.176, 6.276, -5.932], [4.176, 2.069, -5.932], [0.001, 6.279, -5.882], [0.001, 2.064, -5.882], [6.262, 2.087, -4.428], [6.262, 6.262, -4.428], [2.087, 2.087, -4.428], [2.087, 6.262, -4.428], [6.262, 4.174, -2.952], [6.262, 0.0, -2.952], [2.087, 4.174, -2.952], [2.087, 0.0, -2.952], [0.0, 8.349, -1.476], [0.0, 4.174, -1.476], [4.174, 8.349, -1.476], [4.174, 4.174, -1.476], [0.0, 2.087, 0.0], [0.0, 6.262, 0.0], [4.174, 2.087, 0.0], [4.174, 6.262, 0.0], [2.087, 6.262, 1.476], [2.087, 2.087, 1.476], [6.262, 6.262, 1.476], [6.262, 2.087, 1.476], [2.087, 0.0, 2.952], [2.087, 4.174, 2.952], [6.262, 0.0, 2.952], [6.262, 4.174, 2.952], [4.174, 4.174, 4.428], [4.174, 8.349, 4.428], [0.0, 4.174, 4.428], [0.0, 0.0, 4.428], [4.125, 6.252, 5.952], [4.134, 2.094, 5.876], [0.048, 6.251, 5.951], [0.04, 2.094, 5.876], [6.262, 2.069, 7.234], [6.261, 6.344, 7.34], [2.087, 2.099, 7.413], [2.086, 6.205, 7.562], [6.259, 4.169, 8.689], [2.074, 0.037, 8.873], [6.254, 0.077, 8.82], [2.085, 4.073, 9.101], [4.211, 0.459, 10.335], [8.287, 0.474, 10.343], [4.507, 3.689, 10.392], [8.017, 3.701, 10.391], [2.091, 3.715, 11.567], [2.08, 6.255, 11.762], [4.889, 6.372, 11.836], [7.622, 6.37, 11.836], [2.082, 1.321, 12.088], [3.993, 2.26, 12.727], [0.172, 2.26, 12.725], [0.726, 7.82, 12.902], [3.438, 7.821, 12.899], [3.481, 4.874, 12.946], [6.253, 4.847, 12.96], [0.682, 4.874, 12.95], [6.256, 7.823, 13.0], [6.257, 2.161, 13.072], [2.083, 3.51, 14.304], [2.084, 6.36, 14.33], [4.883, 6.368, 14.329], [7.634, 6.369, 14.329], [2.082, 0.84, 14.367], [7.652, 0.781, 14.421], [4.862, 0.78, 14.42], [7.639, 3.588, 14.437], [4.878, 3.589, 14.437], [3.47, 2.181, 15.757], [0.691, 2.182, 15.759], [3.467, 4.964, 15.767], [0.695, 4.963, 15.768], [0.691, 7.747, 15.777], [3.472, 7.747, 15.776], [6.256, 7.745, 15.809], [6.256, 4.973, 15.813], [6.256, 2.179, 15.843], [4.859, 3.576, 17.237], [4.86, 0.787, 17.233], [4.861, 6.357, 17.193], [2.079, 3.572, 17.197], [2.08, 0.791, 17.215], [2.079, 6.358, 17.198], [7.648, 3.576, 17.237], [7.649, 0.786, 17.233], [7.646, 6.357, 17.193], [3.468, 4.966, 18.628], [3.468, 2.182, 18.634], [3.468, 7.748, 18.641], [0.688, 4.966, 18.628], [0.688, 2.182, 18.633], [0.688, 7.747, 18.641], [6.252, 4.965, 18.652], [6.253, 2.182, 18.657], [6.253, 7.748, 18.649], [2.077, 6.359, 20.091], [2.078, 3.574, 20.068], [2.078, 0.789, 20.098], [7.646, 6.357, 20.058], [7.644, 3.575, 20.072], [7.646, 0.791, 20.069], [4.858, 6.356, 20.058], [4.86, 3.574, 20.072], [4.858, 0.791, 20.07]]}, "structure_relaxed_in_r2scan": {"lattice_angstrom": [[8.349, 0.0, 0.0], [0.0, 8.349, 0.0], [-2.104, 3.572, 37.427]], "species": ["Cr", "Cr", "Cr", "Cr", "Cr", "Cr", "Cr", "Cr", "Cr", "Cr", "Cr", "Cr", "Cr", "Cr", "Cr", "Cr", "Cr", "Cr", "Cr", "Cr", "Cr", "Cr", "P", "Cr", "Cr", "Cr", "Cr", "P", "P", "P", "P", "In", "In", "In", "In", "P", "P", "P", "P", "In", "In", "In", "In", "P", "P", "P", "P", "In", "In", "In", "In", "P", "P", "P", "P", "In", "In", "In", "In", "P", "P", "P", "P", "In", "In", "In", "In", "P", "P", "P", "P", "In", "In", "In", "In", "P", "P", "P", "P", "In", "In", "In", "In", "P", "P", "P", "P", "In", "In", "In", "In", "Cr", "P", "P", "P", "P", "Cr", "Cr", "Cr", "Cr", "Cr", "Cr", "Cr", "Cr", "P", "Cr", "Cr", "Cr", "Cr", "Cr", "Cr", "Cr", "Cr", "Cr", "Cr", "Cr", "Cr", "Cr", "Cr", "Cr", "Cr", "Cr", "Cr", "Cr", "Cr", "Cr", "Cr", "Cr", "Cr", "Cr", "Cr", "Cr", "Cr", "Cr", "Cr", "Cr", "Cr", "Cr", "Cr", "Cr", "Cr", "Cr", "Cr", "Cr", "Cr", "Cr", "Cr", "Cr", "Cr", "Cr"], "cartesian_positions_angstrom": [[2.796, 1.382, -15.93], [5.576, 1.382, -15.927], [5.578, 6.945, -15.922], [2.794, 6.944, -15.926], [0.011, 4.163, -15.897], [5.565, 4.162, -15.946], [2.807, 4.162, -15.947], [0.012, 1.386, -15.89], [0.012, 6.942, -15.883], [6.949, 2.769, -14.513], [1.351, 8.34, -14.533], [1.422, 2.768, -14.521], [7.02, 8.34, -14.534], [1.424, 5.56, -14.523], [6.947, 5.558, -14.517], [4.186, 8.34, -14.462], [4.185, 5.554, -14.427], [4.185, 2.775, -14.422], [5.624, 1.412, -13.112], [2.752, 1.411, -13.117], [2.747, 6.915, -13.115], [5.626, 6.915, -13.109], [0.014, 4.166, -13.199], [5.493, 4.162, -13.092], [2.851, 4.159, -13.078], [0.018, 1.872, -12.723], [0.018, 6.471, -12.739], [7.146, 8.342, -12.218], [1.235, 8.342, -12.215], [4.185, 5.737, -11.813], [4.186, 2.593, -11.809], [6.726, 2.13, -10.37], [6.722, 6.218, -10.372], [1.636, 2.133, -10.368], [1.638, 6.215, -10.369], [2.058, 8.349, -8.89], [6.302, 8.348, -8.89], [6.314, 4.174, -8.868], [2.048, 4.175, -8.864], [4.182, 4.175, -7.42], [4.18, 8.349, -7.451], [0.004, 4.175, -7.321], [0.004, 8.349, -7.368], [4.176, 6.268, -5.932], [4.176, 2.081, -5.933], [0.001, 6.272, -5.88], [0.001, 2.078, -5.881], [6.262, 2.087, -4.428], [6.262, 6.262, -4.428], [2.087, 2.087, -4.428], [2.087, 6.262, -4.428], [6.262, 4.174, -2.952], [6.262, 0.0, -2.952], [2.087, 4.174, -2.952], [2.087, 0.0, -2.952], [0.0, 8.349, -1.476], [0.0, 4.174, -1.476], [4.174, 8.349, -1.476], [4.174, 4.174, -1.476], [0.0, 2.087, 0.0], [0.0, 6.262, 0.0], [4.174, 2.087, 0.0], [4.174, 6.262, 0.0], [2.087, 6.262, 1.476], [2.087, 2.087, 1.476], [6.262, 6.262, 1.476], [6.262, 2.087, 1.476], [2.087, 0.0, 2.952], [2.087, 4.174, 2.952], [6.262, 0.0, 2.952], [6.262, 4.174, 2.952], [4.174, 4.174, 4.428], [4.174, 8.349, 4.428], [0.0, 4.174, 4.428], [0.0, 0.0, 4.428], [4.123, 6.259, 5.941], [4.136, 2.095, 5.877], [0.049, 6.259, 5.941], [0.036, 2.095, 5.877], [6.26, 2.048, 7.25], [6.26, 6.347, 7.33], [2.086, 2.12, 7.415], [2.086, 6.261, 7.555], [6.259, 4.163, 8.681], [2.086, 0.084, 8.909], [6.259, 0.061, 8.834], [2.084, 4.121, 9.075], [4.231, 0.522, 10.352], [8.288, 0.52, 10.352], [4.516, 3.738, 10.41], [7.999, 3.737, 10.411], [2.083, 3.784, 11.495], [2.083, 6.233, 11.743], [4.91, 6.341, 11.821], [7.604, 6.341, 11.821], [2.083, 1.36, 12.191], [4.044, 2.261, 12.652], [0.122, 2.26, 12.652], [0.701, 7.783, 12.879], [3.464, 7.784, 12.879], [3.501, 4.867, 12.946], [6.257, 4.735, 12.955], [0.664, 4.867, 12.945], [6.257, 7.751, 13.092], [6.257, 2.143, 13.128], [2.082, 3.496, 14.317], [2.082, 6.352, 14.294], [4.874, 6.358, 14.361], [7.639, 6.358, 14.361], [2.083, 0.832, 14.414], [7.661, 0.777, 14.423], [4.853, 0.777, 14.424], [7.643, 3.571, 14.472], [4.871, 3.571, 14.472], [3.469, 2.164, 15.806], [0.696, 2.165, 15.806], [3.461, 4.943, 15.79], [0.704, 4.944, 15.79], [0.689, 7.728, 15.783], [3.475, 7.728, 15.784], [6.257, 7.718, 15.85], [6.257, 4.968, 15.831], [6.257, 2.161, 15.839], [4.858, 3.567, 17.264], [4.861, 0.767, 17.243], [4.867, 6.342, 17.215], [2.082, 3.562, 17.21], [2.083, 0.786, 17.236], [2.082, 6.343, 17.208], [7.655, 3.567, 17.265], [7.653, 0.767, 17.242], [7.646, 6.342, 17.214], [3.468, 4.953, 18.652], [3.47, 2.17, 18.664], [3.471, 7.733, 18.647], [0.697, 4.952, 18.652], [0.694, 2.17, 18.663], [0.694, 7.733, 18.647], [6.257, 4.96, 18.668], [6.257, 2.165, 18.681], [6.257, 7.734, 18.669], [2.082, 6.348, 20.107], [2.083, 3.562, 20.083], [2.082, 0.778, 20.106], [7.654, 6.346, 20.067], [7.647, 3.562, 20.09], [7.655, 0.78, 20.072], [4.858, 6.346, 20.069], [4.868, 3.562, 20.089], [4.858, 0.779, 20.074]]}}], "notes_on_the_results": {"notes": ["in cells 1, 2, 3 and 4 the two interfaces together are rich in the semiconductor's anions, as the search could choose among a face's endings and add atoms; a real contact with fewer to draw on could have another barrier", "at electron barriers under 0.09 eV the Fermi level is inside r²SCAN's own conduction band, whose electrons may hold the barrier up", "in 1 of its 4 cells the two crystals have mixed, so the interface isn't abrupt: the barrier there is that of the mixed layer found, and not of the contact's own crystal and face, and the interface energy includes the heat of that reaction, as far as this thin cell and short search let it go", "the search could add or remove atoms at the chemical potentials given, as if from a reservoir, and the interface energy includes what that gained; had the two crystals been their only source, with pure elements left over, the same cells would give 1.21 J/m², or less if those elements reacted in turn"]}, "run_times": ["structure search with the learned potential PET-MAD, 7 runs (109 to 222 atoms): 456 to 1,185 s each on 16 vCPUs (AMD EPYC, Intel Xeon).", "r²SCAN relaxation in our DFT code, 3 runs (109 to 150 atoms): 490 to 677 s each on 16 vCPUs (Intel Xeon).", "r²SCAN single point in our DFT code (109 atoms): 1,550 s on 16 vCPUs (Intel Xeon).", "r²SCAN relaxation in our DFT code (222 atoms): 949 s on 60 vCPUs (Intel Xeon).", "r²SCAN single point in our DFT code (222 atoms): 476 s on 60 vCPUs (Intel Xeon).", "r²SCAN single point in our DFT code, 2 runs (144 to 150 atoms): 501 to 686 s each on 16 vCPUs (Intel Xeon)."]}